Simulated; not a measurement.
{"material": "P6₃/mmc Ta₂GaC(0001) on Pm-3m YPt₃(111)", "family": "joints between two conductors", "design": {"substrate": "YPt3", "film": "Ta2GaC", "fit": 1}, "method": "One abrupt interface between two stoichiometric slabs in vacuum, at 0 K, with the film strained to the substrate. Indices are on the axes of each space group's standard setting. Each crystal was relaxed beforehand in r²SCAN+rVV10 in VASP. The learned potential PET-MAD ranked its faces and endings, and with D3 chose the arrangement, and but for magnetic metals and some other magnets set the film's thinning and inner displacements and each slab's far face, which DFT holds as they are. r²SCAN+rVV10 in our DFT code (PAW, 480 eV, dipole correction) relaxed up to 6 Å on each side of the interface, and the same atoms of each slab alone, for up to three pairs of endings. The values are those of the pair with the highest work of separation less the cost of its two cuts, which is the potential's less what the bare slabs gain in DFT.", "check_against_measurements": {"summary": "The works were compared with published values for 30 pairs. The 6 pairs of solid elements, whose values rest on estimated surface energies, were 0.27 J/m² off (root mean square), but the 24 of a metal on a carbide, nitride or boride, mostly measured as liquid drops and then raised by 28% (the median by which the solid metals' calculated surface energies exceed their liquids' measured surface tensions), were 1.3 J/m² too high on average, and their differences hardly beat predicting none (1.15 against 1.26 J/m²). The work functions of 41 faces, nearly all of elements, were 0.31 eV off, and 0.11 eV too low on average. Works between other compounds, and the distance, are unchecked. About a fifth of the library was added after this comparison: most of its magnets, ordered alloys and semimetals, every crystal of over 24 atoms, and those with Pr, Nd or a noble gas.", "properties": {"work of separation": {"bar": "missed, with an error in a change of 1.18 J/m², against a bar of 0.45 and 1.44 for predicting no change", "least_change_taken_as_resolved": "1.45 J/m²"}, "contact potential": {"bar": "missed, with an error in a change of 0.41 eV, against a bar of 0.30 and 0.82 for predicting no change", "least_change_taken_as_resolved": "0.45 eV"}}}, "warnings": ["Nothing tests how far the two crystals would react in time, or whether this interface could be grown. Other faces, endings or oxygen contents can give very different values."], "substrate": {"formula": "YPt3", "space_group": "Pm-3m", "lattice_lengths_A": [4.088, 4.088, 4.088], "face": "(111)", "cells_in_the_ending": 1, "outer_planes_before_relaxing": "YPt₃, YPt₃ at 2.4 Å", "on_the_relaxed_bare_face": "each element's outermost atom lies at a depth of 0.0 Å for Y and 0.2 Å for Pt", "bare_work_function_eV": 4.39}, "film": {"formula": "Ta2GaC", "space_group": "P6_3/mmc", "lattice_lengths_A": [3.097, 3.097, 13.534], "face": "(0001)", "cells_in_the_ending": 1, "outer_planes_before_relaxing": "Ta, C at 1.2 Å, Ta at 2.5 Å", "on_the_relaxed_bare_face": "each element's outermost atom lies at a depth of 0.0 Å for Ta, 1.1 Å for C and 4.4 Å for Ga", "note": "The lattice lengths are the unstrained crystal's, and the bare levels the strained film's.", "bare_work_function_eV": 4.98}, "fit": "13 cells of Ta₂GaC(0001) on 4 of YPt₃(111), with [52-70] along [10-1], in 115.8 Å² and 184 atoms; the film is strained by +3.6% and +3.6% in the plane and −3.7% along its normal", "values": {"work_of_separation_J_per_m2": 4.68, "shortest_distance_across_A": 2.54, "contact_potential_eV": 0.59}, "standard_errors": {}, "definitions": {"work_of_separation_J_per_m2": "The energy to part the interface into two relaxed slabs, with the film still strained.", "shortest_distance_across_A": "The shortest distance between an atom of the substrate and one of the film.", "contact_potential_eV": "The film's work function less the substrate's, on the bare faces that join."}, "search": ["the learned potential PET-MAD, with D3's dispersion, relaxed 32 placings of 2 pairs of endings, and has a work of separation of 4.81 J/m² for this one", "YPt₃ ends, before relaxing and in one cell of its face, in YPt₃, YPt₃ at 2.4 Å", "Ta₂GaC ends, before relaxing and in one cell of its face, in Ta, C at 1.2 Å, Ta at 2.5 Å"], "other_endings": ["in the same DFT with Ta₂GaC ending in Ga, Ta at 2.1 Å, which ranks 0.83 J/m² behind: contact potential −0.03 eV and work of separation 3.91 J/m², with a bare work function of 4.36 eV for Ta₂GaC and Ga–Pt nearest across (its joined cell's furthest atom, of Ga, moved 0.97 Å)"], "bonding": "shortest distance across 2.54 Å (Ta–Pt, the film's atom first); contacts within 1.17 times their covalent radii and 0.7 Å of both atoms' shortest: Ta–Pt 22.5 per nm² at 2.54–3.29 Å, Ta–Y 5.2 per nm² at 3.00–3.28 Å", "structure": {"cell_A": [[11.563, 0.0, 0.0], [-5.782, 10.014, 0.0], [0.0, 0.0, 38.4]], "symbols": "Y Pt Pt Pt Y Pt Pt Pt Y Pt Pt Pt Y Pt Pt Pt Y Pt Pt Pt Y Pt Pt Pt Y Pt Pt Pt Y Pt Pt Pt Y Pt Pt Pt Y Pt Pt Pt Y Pt Pt Pt Y Pt Pt Pt Y Pt Pt Pt Y Pt Pt Pt Y Pt Pt Pt Y Pt Pt Pt Y Pt Pt Pt Y Pt Pt Pt Y Pt Pt Pt Y Pt Pt Pt Ga Ta C Ta Ga Ta C Ta Ga Ta C Ta Ga Ta C Ta Ga Ta C Ta Ga Ta C Ta Ga Ta C Ta Ga Ta C Ta Ga Ta C Ta Ga Ta C Ta Ga Ta C Ta Ga Ta C Ta Ga Ta C Ta Ga Ta C Ta Ga Ta C Ta Ga Ta C Ta Ga Ta C Ta Ga Ta C Ta Ga Ta C Ta Ga Ta C Ta Ga Ta C Ta Ga Ta C Ta Ga Ta C Ta Ga Ta C Ta Ga Ta C Ta Ga Ta C Ta", "substrate_atoms": 80, "positions_from_the_learned_potential_A": [[-0.0, 3.34, 7.65], [4.35, 0.83, 7.88], [2.89, 3.36, 7.88], [1.44, 0.83, 7.88], [0.0, 0.0, 10.19], [1.43, 2.52, 10.19], [-2.89, 9.99, 10.19], [-1.43, 2.52, 10.19], [2.89, 1.67, 12.54], [-1.45, 4.17, 12.54], [0.0, 1.67, 12.54], [1.45, 4.17, 12.54], [0.0, 3.36, 14.98], [4.31, 0.85, 14.89], [2.89, 3.31, 14.9], [1.47, 0.84, 14.89], [5.88, 9.84, 17.07], [1.45, 2.37, 17.53], [3.0, 0.05, 17.53], [-1.31, 2.41, 17.54], [-2.89, 8.35, 7.65], [1.46, 5.84, 7.88], [-0.0, 8.36, 7.88], [-1.46, 5.84, 7.88], [-2.89, 5.01, 10.19], [-1.46, 7.52, 10.19], [-0.0, 4.99, 10.19], [-4.32, 7.53, 10.19], [-0.0, 6.68, 12.54], [-4.34, 9.18, 12.54], [-2.89, 6.68, 12.54], [-1.45, 9.18, 12.54], [-2.91, 8.33, 14.99], [1.39, 5.87, 14.85], [-0.03, 8.38, 14.88], [-1.44, 5.86, 14.89], [8.67, 5.0, 17.1], [-1.43, 7.65, 17.54], [-0.07, 5.28, 17.5], [7.01, 7.3, 17.49], [5.78, 3.34, 7.65], [10.13, 0.83, 7.88], [8.67, 3.36, 7.88], [7.22, 0.83, 7.88], [5.78, 0.0, 10.19], [7.21, 2.52, 10.19], [2.89, 9.99, 10.19], [4.35, 2.52, 10.19], [8.67, 1.67, 12.54], [4.34, 4.17, 12.54], [5.78, 1.67, 12.54], [7.23, 4.17, 12.54], [5.8, 3.32, 14.99], [10.17, 0.84, 14.87], [8.7, 3.33, 14.9], [7.28, 0.87, 14.85], [5.88, 0.17, 17.08], [7.5, 2.43, 17.5], [3.03, 10.01, 17.28], [4.22, 2.56, 17.53], [2.89, 8.35, 7.65], [7.24, 5.84, 7.88], [5.78, 8.36, 7.88], [4.33, 5.84, 7.88], [2.89, 5.01, 10.19], [4.32, 7.52, 10.19], [5.78, 4.99, 10.19], [1.46, 7.53, 10.19], [5.78, 6.68, 12.54], [1.45, 9.18, 12.54], [2.89, 6.68, 12.54], [4.34, 9.18, 12.54], [2.89, 8.35, 14.86], [7.21, 5.82, 14.89], [5.78, 8.28, 14.85], [4.32, 5.79, 14.87], [2.7, 5.01, 17.08], [4.25, 7.4, 17.27], [5.62, 4.95, 17.53], [1.38, 7.64, 17.29], [-2.0, 8.05, 30.75], [-3.79, 8.57, 28.66], [-2.45, 9.85, 27.48], [-2.01, 8.05, 26.28], [-3.79, 8.56, 24.21], [-1.99, 8.04, 22.12], [-2.47, 9.86, 20.98], [-3.76, 8.57, 19.7], [6.45, 7.28, 30.75], [4.66, 7.8, 28.66], [6.0, 9.08, 27.48], [6.44, 7.28, 26.28], [4.66, 7.79, 24.21], [6.46, 7.32, 22.11], [6.01, 9.14, 20.91], [4.72, 7.83, 19.74], [8.67, 4.97, 30.75], [6.88, 5.48, 28.66], [-3.34, 6.77, 27.48], [8.66, 4.97, 26.28], [6.89, 5.48, 24.21], [8.66, 4.98, 22.13], [-3.32, 6.8, 20.95], [6.93, 5.52, 19.78], [3.33, 6.51, 30.75], [1.55, 7.03, 28.66], [2.88, 8.31, 27.48], [3.32, 6.51, 26.28], [1.55, 7.02, 24.21], [3.34, 6.54, 22.09], [2.89, 8.31, 20.83], [1.56, 6.96, 19.75], [5.56, 4.2, 30.75], [3.77, 4.71, 28.66], [5.11, 6.0, 27.48], [5.55, 4.2, 26.28], [3.77, 4.71, 24.21], [5.55, 4.23, 22.13], [5.14, 6.05, 20.91], [3.89, 4.66, 19.83], [7.78, 1.89, 30.75], [6.0, 2.4, 28.66], [7.33, 3.69, 27.48], [7.77, 1.89, 26.28], [6.0, 2.4, 24.21], [7.74, 1.89, 22.12], [7.29, 3.7, 20.95], [5.99, 2.41, 19.72], [0.22, 5.74, 30.75], [-1.57, 6.25, 28.66], [-0.23, 7.54, 27.48], [0.21, 5.74, 26.28], [-1.56, 6.25, 24.21], [0.24, 5.71, 22.11], [-0.2, 7.49, 20.92], [-1.55, 6.21, 19.79], [2.44, 3.43, 30.75], [0.66, 3.94, 28.66], [1.99, 5.23, 27.48], [2.43, 3.43, 26.28], [0.66, 3.94, 24.21], [2.42, 3.44, 22.12], [2.04, 5.19, 20.91], [0.65, 3.93, 19.7], [4.67, 1.12, 30.75], [2.88, 1.63, 28.66], [4.22, 2.92, 27.48], [4.66, 1.12, 26.28], [2.88, 1.63, 24.21], [4.67, 1.13, 22.12], [4.22, 2.9, 20.98], [2.89, 1.64, 19.75], [1.11, 8.82, 30.75], [-0.68, 9.34, 28.66], [6.44, 0.61, 27.48], [1.1, 8.82, 26.28], [-0.68, 9.33, 24.21], [1.12, 8.8, 22.1], [6.39, 0.59, 20.92], [-0.77, 9.27, 19.83], [-0.67, 2.66, 30.75], [9.11, 3.17, 28.66], [-1.12, 4.46, 27.48], [-0.68, 2.66, 26.28], [9.11, 3.17, 24.21], [-0.7, 2.65, 22.12], [-1.11, 4.42, 20.95], [9.06, 3.19, 19.79], [1.56, 0.35, 30.75], [-0.23, 0.86, 28.66], [1.1, 2.15, 27.48], [1.54, 0.35, 26.28], [-0.23, 0.86, 24.21], [1.55, 0.34, 22.12], [1.13, 2.16, 20.97], [-0.24, 1.0, 19.83], [4.22, 9.59, 30.75], [8.22, 0.09, 28.66], [9.55, 1.38, 27.48], [4.21, 9.59, 26.28], [8.22, 0.09, 24.21], [4.19, 9.59, 22.09], [9.49, 1.37, 20.91], [8.15, 0.11, 19.75]], "relaxed_positions_A": [[-0.0, 3.34, 7.65], [4.35, 0.83, 7.88], [2.89, 3.36, 7.88], [1.44, 0.83, 7.88], [0.0, 0.0, 10.19], [1.43, 2.52, 10.19], [-2.89, 9.99, 10.19], [-1.43, 2.52, 10.19], [2.89, 1.67, 12.54], [-1.45, 4.17, 12.54], [0.0, 1.67, 12.54], [1.45, 4.17, 12.54], [0.0, 3.36, 14.98], [4.3, 0.85, 14.9], [2.89, 3.3, 14.9], [1.48, 0.85, 14.9], [5.85, 9.87, 17.06], [1.46, 2.38, 17.49], [2.98, 0.06, 17.48], [-1.31, 2.42, 17.51], [-2.89, 8.35, 7.65], [1.46, 5.84, 7.88], [-0.0, 8.36, 7.88], [-1.46, 5.84, 7.88], [-2.89, 5.01, 10.19], [-1.46, 7.52, 10.19], [-0.0, 4.99, 10.19], [-4.32, 7.53, 10.19], [0.0, 6.68, 12.54], [-4.34, 9.18, 12.54], [-2.89, 6.68, 12.54], [-1.45, 9.18, 12.54], [-2.91, 8.33, 14.97], [1.39, 5.88, 14.87], [-0.04, 8.37, 14.87], [-1.43, 5.87, 14.89], [8.67, 5.0, 17.06], [-1.46, 7.66, 17.53], [-0.07, 5.27, 17.51], [7.03, 7.31, 17.5], [5.78, 3.34, 7.65], [10.13, 0.83, 7.88], [8.67, 3.36, 7.88], [7.22, 0.83, 7.88], [5.78, 0.0, 10.19], [7.21, 2.52, 10.19], [2.89, 9.99, 10.19], [4.35, 2.52, 10.19], [8.67, 1.67, 12.54], [4.34, 4.17, 12.54], [5.78, 1.67, 12.54], [7.23, 4.17, 12.54], [5.8, 3.32, 14.98], [10.16, 0.85, 14.86], [8.69, 3.31, 14.89], [7.28, 0.86, 14.86], [5.86, 0.13, 17.07], [7.48, 2.44, 17.51], [3.01, 10.02, 17.26], [4.23, 2.55, 17.5], [2.89, 8.35, 7.65], [7.24, 5.84, 7.88], [5.78, 8.36, 7.88], [4.33, 5.84, 7.88], [2.89, 5.01, 10.19], [4.32, 7.52, 10.19], [5.78, 4.99, 10.19], [1.46, 7.53, 10.19], [5.78, 6.68, 12.54], [1.45, 9.18, 12.54], [2.89, 6.68, 12.54], [4.34, 9.18, 12.54], [2.89, 8.35, 14.87], [7.19, 5.83, 14.89], [5.77, 8.28, 14.86], [4.33, 5.79, 14.86], [2.72, 5.01, 17.07], [4.26, 7.41, 17.25], [5.64, 4.94, 17.51], [1.37, 7.62, 17.27], [-1.99, 8.06, 30.73], [-3.78, 8.57, 28.64], [-2.44, 9.86, 27.46], [-2.0, 8.06, 26.26], [-3.78, 8.57, 24.19], [-1.98, 8.05, 22.11], [-2.47, 9.87, 20.94], [-3.75, 8.57, 19.67], [6.46, 7.29, 30.73], [4.67, 7.8, 28.64], [6.01, 9.09, 27.46], [6.45, 7.29, 26.26], [4.67, 7.8, 24.19], [6.47, 7.33, 22.08], [6.02, 9.12, 20.88], [4.71, 7.82, 19.72], [8.68, 4.98, 30.73], [6.9, 5.49, 28.64], [-3.33, 6.78, 27.46], [8.67, 4.98, 26.26], [6.9, 5.49, 24.19], [8.68, 4.98, 22.12], [-3.32, 6.79, 20.92], [6.92, 5.5, 19.77], [3.35, 6.52, 30.73], [1.56, 7.03, 28.64], [2.89, 8.32, 27.46], [3.34, 6.52, 26.26], [1.56, 7.03, 24.19], [3.34, 6.53, 22.08], [2.9, 8.32, 20.84], [1.57, 6.99, 19.73], [5.57, 4.21, 30.73], [3.78, 4.72, 28.64], [5.12, 6.0, 27.46], [5.56, 4.21, 26.26], [3.78, 4.72, 24.19], [5.56, 4.22, 22.11], [5.14, 6.04, 20.9], [3.88, 4.66, 19.83], [7.79, 1.9, 30.73], [6.01, 2.41, 28.64], [7.34, 3.69, 27.46], [7.78, 1.89, 26.26], [6.01, 2.41, 24.19], [7.75, 1.89, 22.09], [7.31, 3.7, 20.92], [5.98, 2.42, 19.68], [0.23, 5.75, 30.73], [-1.55, 6.26, 28.64], [-0.22, 7.55, 27.46], [0.22, 5.75, 26.26], [-1.55, 6.26, 24.19], [0.25, 5.72, 22.08], [-0.19, 7.5, 20.89], [-1.56, 6.23, 19.77], [2.46, 3.44, 30.73], [0.67, 3.95, 28.64], [2.0, 5.23, 27.46], [2.45, 3.44, 26.26], [0.67, 3.95, 24.19], [2.43, 3.43, 22.1], [2.02, 5.2, 20.89], [0.65, 3.93, 19.68], [4.68, 1.13, 30.73], [2.89, 1.64, 28.64], [4.23, 2.92, 27.46], [4.67, 1.12, 26.26], [2.89, 1.64, 24.19], [4.67, 1.14, 22.1], [4.22, 2.9, 20.95], [2.89, 1.64, 19.7], [1.12, 8.83, 30.73], [-0.66, 9.34, 28.64], [6.45, 0.61, 27.46], [1.11, 8.83, 26.26], [-0.66, 9.34, 24.19], [1.12, 8.81, 22.08], [6.41, 0.61, 20.9], [-0.77, 9.28, 19.82], [-0.66, 2.67, 30.73], [9.12, 3.18, 28.64], [-1.11, 4.46, 27.46], [-0.67, 2.67, 26.26], [9.12, 3.18, 24.19], [-0.69, 2.66, 22.1], [-1.11, 4.44, 20.92], [9.08, 3.19, 19.76], [1.57, 0.36, 30.73], [-0.22, 0.87, 28.64], [1.12, 2.15, 27.46], [1.56, 0.35, 26.26], [-0.22, 0.87, 24.19], [1.56, 0.34, 22.09], [1.14, 2.17, 20.95], [-0.23, 0.99, 19.83], [4.24, 9.6, 30.73], [8.23, 0.1, 28.64], [9.57, 1.38, 27.46], [4.22, 9.6, 26.26], [8.23, 0.1, 24.19], [4.2, 9.6, 22.08], [9.51, 1.38, 20.89], [8.18, 0.1, 19.73]], "largest_force_eV_per_A": 0.034}, "run_times": ["structure search with the learned potential PET-MAD and D3 (184 atoms): 281 s on 16 vCPUs (AMD EPYC).", "r²SCAN+rVV10 relaxation of a slab in our DFT code, 5 runs (80 to 184 atoms): 89 to 1,372 s each on 16 vCPUs (Intel Xeon).", "r²SCAN+rVV10 single point of a slab in our DFT code, 2 runs (184 atoms): 290 to 662 s each on 60 vCPUs (AMD EPYC, Intel Xeon).", "r²SCAN+rVV10 single point of a slab in our DFT code, 3 runs (80 to 104 atoms): 64 to 206 s each on 16 vCPUs (AMD EPYC, Intel Xeon)."]}